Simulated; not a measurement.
{"formula": "Rh3ZnC", "space_group": "Pm-3m", "property": "orbital make-up of the electronic states", "method": {"name": "r²SCAN, with Löwdin's projections of the states", "program": "our DFT code", "known_error": "In our tests on 61 crystals, our DFT code and VASP agreed within 0.05 eV on a centre and 1 point on a share nine times in ten, but another choice of orbitals often changes a share by 10 to 60% of itself, and typically moves a centre by 0.1 eV, or by 0.3 for an early metal's d and 0.7 for a metal's p."}, "notes": ["Our DFT code projects the states on free atoms' orbitals, made orthogonal by Löwdin's method, and our own script averages over energy, so counts and shares are approximate.", "A shell's centre is the mean energy of the middle 80% of its filled states, over all its element's atoms, and its marks are the means around their 10% and 90% points. Its count includes its share of the bonds, so a formally empty shell has one too.", "In our tests against measurement (in arXiv:1505.05245 and arXiv:2007.11150), r²SCAN put the d states of Zn and Cd 1.6 to 3.2 eV too high.", "Energies are from the Fermi level, and states are counted down to −12 eV, or −17 for Zn 3d and C 2p. A shell may have gaps between its marks, so its centre is a mean and needn't be a level. Weight in a distant band can pull a mark far out, and the centre too.", "Densities of states are of both spins, and are converged to about 5%, except beside narrow peaks and in dips. Those at the Fermi level are averaged over about 0.1 eV, so beside a steep edge they take in its tail.", "The rest of the states lies in shells that aren't named, such as most elements' outer s, or in no orbital, as between the atoms. Most metals' empty p shells aren't projected on, so their neighbours' counts and shares take in part of that weight."], "structure": {"cell": {"a": 4.002}, "sites": [["Rh", "3c", 0, 0.5, 0.5], ["Zn", "1a", 0, 0, 0], ["C", "1b", 0.5, 0.5, 0.5]], "relaxed_in": "r²SCAN", "starting_structure": "a calculated one from the Open Quantum Materials Database"}, "values": {"filled_shells": {"Rh 4d": {"electrons_per_atom": 8.1, "centre_eV": -2.73, "lower_mark_eV": -6.0, "upper_mark_eV": -0.7}, "Zn 3d": {"electrons_per_atom": 10.0, "centre_eV": -6.88, "lower_mark_eV": -7.0, "upper_mark_eV": -6.4}, "C 2p": {"electrons_per_atom": 3.1, "centre_eV": -6.07, "lower_mark_eV": -7.9, "upper_mark_eV": -2.7}}, "states_at_the_fermi_level_per_eV_per_atom": 0.69, "mean_states_per_eV_per_atom_in_ranges_from_the_fermi_level": {"−1.5 to 0 eV": 0.94, "−0.3 to 0 eV": 0.63, "0 to 0.3 eV": 0.62, "0 to 1.5 eV": 0.46}, "shares_at_the_fermi_level_percent": {"Rh 4d": 94, "C 2p": 1, "the rest": 5}, "states_at_the_fermi_level_per_eV_per_atom_of_its_element": {"Rh 4d": 1.07, "Zn 3d": 0.005, "C 2p": 0.029}}, "ground_state": {"method": "r²SCAN", "program": "our DFT code", "energy_above_hull_meV_per_atom": 79, "magnetic_order": "none"}, "notes_on_the_results": {"notes": ["Within 1.5 eV of the Fermi level the density of states, per eV and atom and averaged over about 0.1 eV, is highest (1.57) at −1.00 eV. Within 1.5 eV of the Fermi level it is lowest (0.061) at +0.50 eV."]}, "run_times": {"this_property": ["Our DFT code, r²SCAN single point with density of states (5 atoms, 9×9×9 k-mesh, 16×16×16 k-mesh for the density of states): 12 s on 4 vCPUs (AMD EPYC)."]}}